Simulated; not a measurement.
{"formula": "InN", "space_group": "P6_3mc", "property": "a dopant's or impurity's charge states, levels and formation energy", "of": {"defect": "Br on N's site"}, "series": ["Guests on N's site in InN (P6_3mc)", "Br on N's site in different crystals"], "results": {"r²SCAN": {"method": {"name": "r²SCAN supercell at one k-point, searched from several starting structures in PBEsol, corrected for its size, and set against HSE06's band edges, with the energies of the states that are stable or nearly so from a larger supercell of 140 atoms at four k-points", "program": "VASP 6.6.1 for the supercells and the alignment of the band edges, and our DFT code for the host's permittivities, gap in HSE06 and competing phases, with our own scripts for the search, the relaxations and the size correction", "known_error": "As it's run here, against 16 measured levels of s and p elements on a site (12 in Si or Ge), this method was 0.09 eV off on average, or 7% of the gap (34% at worst), where guessing mid-gap is 31% off. That passed our mark. It gave no value for 2 more. For impurities of all sorts it missed our pass mark in Ge, since it lacked over a fifth of the levels and it often mistook the change from one guest to another: 29 levels were 24% of the gap off on average, and mostly too high. The tests of the method as it's run here weren't blind: the calculation, and our rules for which values count, were refined after results on those cases had been seen, though nothing was fitted to them. Formation energies were checked only for 8 interstitial 3d metals in Si, and were 0.43 eV (16%) from measured ones on average, and mostly too low.", "formation_energies": "They are VASP's, all lowered by 0.21 eV, which is our DFT code's difference from it on single points at a charge of +2, each with its own elements. That is because VASP's PAW files here are lighter."}, "values": {"host_band_gap_in_HSE06_eV": 0.68, "stable_charges": [2, 1, 0], "further_charges_may_be_stable": true, "transition_levels": [{"charges": "+2/+1", "rests_on": "a hydrogen-like model with r²SCAN's band mass", "above_valence_band_eV": 0.66, "below_conduction_band_eV": 0.02, "kind": "shallow donor"}, {"charges": "+1/0", "rests_on": "a hydrogen-like model with r²SCAN's band mass", "above_valence_band_eV": 0.67, "below_conduction_band_eV": 0.01, "kind": "shallow donor"}], "formation_energy_with_fermi_level_at_valence_band_top_eV": {"+2": -0.76, "+1": -0.1, "0": 0.57}, "formation_energy_with_fermi_level_in_mid_gap_eV": -0.08, "growth_for_these_energies": {"chemical_potentials_from_elements_at_0_K_eV": {"Br": -1.53, "N": -0.2}, "in_equilibrium_with": ["elemental In", "solid InBr from the Materials Project"]}}, "bader_charges": {"method": "Bader's partition of r²SCAN's density in our DFT code, on VASP's structures and spins, in units of e. They are usually much smaller than formal charges.", "by_the_cell's_charge": {"+2": {"guest": -0.59, "atom_that_it_replaces": -1.56, "nearest_neighbours": [{"element": "In", "count": 4, "mean_charge": 1.51, "in_the_perfect_crystal": 1.56}]}}}, "second_code": {"method": "Our DFT code repeated the stable states in r²SCAN as single points on VASP's structures and spins, with its own PAW files and its own energies of the elements. It then searched each for a lower electronic state, with the spin free and the atoms held. The structures, the band edges, any change in a larger supercell and any hydrogen-like estimate are taken from the first calculation, so those aren't checked.", "formation_energy_from_the_elements_in_mid_gap": {"dft_eV": -1.42, "difference_as_percent": -17.2}, "search_by_charge": {"+2": "It found no state more than 0.05 eV lower."}}}, "HSE06": {"method": {"name": "HSE06 supercell at one k-point, with the atoms relaxed from where r²SCAN left them after a search in PBEsol, and corrected for its size, with r²SCAN's changes of energy in a larger supercell of 140 atoms at four k-points", "program": "Our DFT code, after the semilocal runs in VASP 6.6.1, with our own scripts for the search, the relaxations and the size correction", "known_error": "As it's run here, against 18 measured levels of s and p elements on a site (13 in Si or Ge), this method was 0.08 eV off on average, or 9% of the gap (36% at worst), and mostly too high, where guessing mid-gap is 32% off. That passed our mark. For impurities of all sorts it missed our pass mark in Ge, since it lacked over a fifth of the levels and it often mistook the change from one guest to another: 30 levels were 24% of the gap off on average, and mostly too high. The tests of the method as it's run here weren't blind: the calculation, and our rules for which values count, were refined after results on those cases had been seen, though nothing was fitted to them."}, "values": {"host_band_gap_eV": 0.68, "stable_charges": [2, 1, 0], "further_charges_may_be_stable": true, "transition_levels": [{"charges": "+2/+1", "rests_on": "a hydrogen-like model with r²SCAN's band mass", "above_valence_band_eV": 0.66, "below_conduction_band_eV": 0.02, "kind": "shallow donor"}, {"charges": "+1/0", "rests_on": "a hydrogen-like model with r²SCAN's band mass", "above_valence_band_eV": 0.68, "below_conduction_band_eV": 0.0, "kind": "shallow donor"}]}}, "DD-RSH-CAM": {"method": {"name": "DD-RSH-CAM supercell at one k-point, with the atoms relaxed from where r²SCAN left them after a search in PBEsol, and corrected for its size, with r²SCAN's changes of energy in a larger supercell of 140 atoms at four k-points", "program": "Our DFT code, after the semilocal runs in VASP 6.6.1, with our own scripts for the search, the relaxations and the size correction", "known_error": "As it's run here, against 16 measured levels of s and p elements on a site (13 in Si or Ge), this method was 0.10 eV off on average, or 10% of the gap (42% at worst), and mostly too high, where guessing mid-gap is 31% off. That passed our mark. It gave no value for 2 more. For impurities of all sorts it missed our pass mark in Ge, since it lacked over a fifth of the levels and it often mistook the change from one guest to another: 30 levels were 23% of the gap off on average, and mostly too high. The tests of the method as it's run here weren't blind: the calculation, and our rules for which values count, were refined after results on those cases had been seen, though nothing was fitted to them."}, "values": {"host_band_gap_eV": 0.68, "stable_charges": [2, 1, 0], "further_charges_may_be_stable": true, "transition_levels": [{"charges": "+2/+1", "rests_on": "a hydrogen-like model with r²SCAN's band mass", "above_valence_band_eV": 0.66, "below_conduction_band_eV": 0.02, "kind": "shallow donor"}, {"charges": "+1/0", "rests_on": "a hydrogen-like model with r²SCAN's band mass", "above_valence_band_eV": 0.68, "below_conduction_band_eV": 0.0, "kind": "shallow donor"}]}}}, "formation_energy_from_the_elements_in_mid_gap": {"about": "The guest comes from its element at 0 K, and any atom that it replaces returns to its own, so no compound limits their chemical potentials. The Fermi level is in the middle of HSE06's gap, and each method has its own lowest charge there. The elements have r²SCAN's structures and magnetic orders in each method, but for weak moments and moves worth under 0.05 eV, and any change that r²SCAN found in a larger supercell is added in each. Unless it's noted otherwise, the r²SCAN and rev-vdW-DF2 values are VASP's, shifted by our DFT code's difference from it on single points in r²SCAN. The HSE06 value comes from the same code and supercells as its levels, with no dispersion forces. The rev-vdW-DF2 value comes from single points in VASP on r²SCAN's structures and spins, at each charge within 0.5 eV of the lowest in r²SCAN. HSE06's and rev-vdW-DF2's formation energies haven't been checked against measurements. The shift of VASP's values is 0.21 eV downwards.", "r²SCAN": {"program": "VASP, shifted towards our DFT code", "charge": 2, "energy_eV": -1.42}, "HSE06": {"program": "our DFT code", "charge": 2, "energy_eV": -1.58, "by_charge_with_fermi_level_at_valence_band_top_eV": {"+2": -2.26}}, "rev-vdW-DF2": {"program": "VASP, shifted towards our DFT code", "charge": 2, "energy_eV": -1.13}, "agreement": {"on_the_sign": "they agree", "spread_eV": 0.45, "spread_as_percent_of_the_mean_size": 33}}, "explaining_quantities": {"about": "These are for the first supercell, and the charges that came out stable, except those whose energy is only an estimate. Each functional relaxes from the last one's structure, and stops once it's predicted to gain under 8 meV more (16 in r²SCAN, after its first step), so distances may be a few hundredths of an Å off its own minimum, or still the last one's. One k-point can split bonds that should be equal, by as much as 6% for a soft centre in a narrow gap, and so a splitting of that size doesn't show a real distortion. A guest's move off its site may be false too. Orbitals are Kohn–Sham ones at the supercell's one k-point, which misses the band edges, and count from that functional's own valence-band top with no correction for the cell's charge, so they aren't transition levels. The nearest atoms needn't all be bonded.", "host_band_edges_on_r²SCAN's_structure_with_the_mean_potentials_aligned": {"r²SCAN": {"valence_band_top_eV": 0.0, "conduction_band_bottom_eV": 0.08}, "HSE06": {"valence_band_top_eV": -0.49, "conduction_band_bottom_eV": 0.19}}, "host_static_permittivity_in_HSE06_principal_values": [12.0, 12.0, 13.5], "r²SCAN": {"moments_and_shares": "within VASP's atomic spheres", "nearest_atoms_of_the_replaced_atom_Å": {"In": [2.16, 2.16, 2.16, 2.17]}, "by_charge": {"+2": {"nearest_atoms_Å": {"In": [2.66, 2.66, 2.67, 2.74]}, "guest_off_its_site_Å": 0.12, "largest_move_of_a_host_atom_Å": 0.7, "the_cell's_moment_μB": 0, "highest_filled_orbital": {"eV": -0.2, "percent_on_the_guest": 0}, "lowest_empty_orbital": {"eV": 1.28, "percent_on_the_guest": 1}}}}, "HSE06": {"moments_and_shares": "Hirshfeld's and Voronoi's, in our DFT code", "nearest_atoms_of_the_replaced_atom_Å": {"In": [2.16, 2.16, 2.16, 2.17]}, "by_charge": {"+2": {"nearest_atoms_Å": {"In": [2.63, 2.63, 2.64, 2.72]}, "guest_off_its_site_Å": 0.13, "largest_move_of_a_host_atom_Å": 0.68, "the_cell's_moment_μB": 0, "highest_filled_orbital": {"eV": -0.26, "percent_on_the_guest": 0}, "lowest_empty_orbital": {"eV": 1.89, "percent_on_the_guest": 1}}}}, "DD-RSH-CAM": {"moments_and_shares": "Hirshfeld's and Voronoi's, in our DFT code", "nearest_atoms_of_the_replaced_atom_Å": {"In": [2.16, 2.16, 2.16, 2.17]}, "by_charge": {"+2": {"nearest_atoms_Å": {"In": [2.64, 2.64, 2.64, 2.72]}, "guest_off_its_site_Å": 0.13, "largest_move_of_a_host_atom_Å": 0.69, "the_cell's_moment_μB": 0, "highest_filled_orbital": {"eV": -0.28, "percent_on_the_guest": 0}, "lowest_empty_orbital": {"eV": 2.06, "percent_on_the_guest": 1}}}}}, "structure": {"host": {"relaxed_in": "r²SCAN", "relaxed_by": "our DFT code", "cell": {"a": 3.547, "c": 5.722}, "sites": [["In", "2b", "1/3", "2/3", 0], ["N", "2b", "1/3", "2/3", 0.3794]], "starting_structure": "a measured one from the Crystallography Open Database"}, "defect_in_r²SCAN": {"supercell_vectors_Å": [[10.642, 0.0, 0.0], [5.321, 9.217, 0.0], [0.0, 0.0, 11.444]], "the_16_nearest_atoms_from_the_guest_by_charge_Å": {"+2": [["In", -0.01, 2.46, 1.01], ["In", 2.13, -1.24, 1.01], ["In", -2.14, -1.24, 1.01], ["In", 0.01, 0.0, -2.74], ["N", -1.82, -1.05, -2.83], ["N", 0.0, 2.1, -2.83], ["N", 1.83, -1.06, -2.83], ["N", 1.79, 3.07, 0.11], ["N", 3.56, 0.0, 0.11], ["N", -1.8, 3.07, 0.11], ["N", -3.57, 0.0, 0.11], ["N", 1.77, -3.1, 0.11], ["N", -1.77, -3.1, 0.11], ["N", -1.79, -1.04, 3.09], ["N", 1.79, -1.04, 3.09], ["N", 0.0, 2.07, 3.09]]}}}, "notes": {"on all the methods": ["Charges from +2 to 0 were calculated, in a supercell of 72 atoms whose images lie 10.6 Å apart. There, at one mean-value k-point, away from Γ, VASP relaxed 15 defect structures with PBEsol, and then, with r²SCAN, the best at each charge that the defect held. A relaxation stops, often at its first step in the second functional, once it is predicted to gain under 4 meV more in the first or 8 meV in the second (16 after its first step), and that gain is counted. One that runs out of steps may have up to 50 meV left. The size correction (after Kumagai and Oba) uses a static permittivity of 12.0 to 13.5 by axis, from our DFT code's perturbation theory with HSE06. That permittivity may not be converged. Of the structures in PBEsol, 4 began from random distortions, at a charge of +2. Where PBEsol left other forms near the best there, the lowest few were relaxed in r²SCAN too. That stage found no clearly lower state that is counted.", "No run was made at a negative charge, since the search stops where PBEsol shows no level of the defect's own for more electrons, so such a state isn't ruled out.", "With so narrow a gap in r²SCAN the bands are far from parabolic, so the band mass is rough, and so is a shallow level's depth.", "Only the nearest neighbours are listed, so longer bonds may be left out.", "Every value leaves out spin–orbit coupling.", "The host was relaxed with its symmetry kept. On a coarser k-mesh that both codes took, VASP's gap with the supercell's PAW files differs from our DFT code's in HSE06 by −0.010 eV (−1.4%), and in DD-RSH-CAM by +0.002 eV (+0.3%).", "DD-RSH-CAM's share of exact exchange comes from the electronic permittivity in HSE06, since r²SCAN nearly closes the gap, and wasn't made self-consistent. Fitted to the screening in the random-phase approximation on r²SCAN's bands, its inverse range is 1.35 Å⁻¹.", "The search can still miss a lower structure. In 91 settled defects of a random sample, twelve further random starting structures at each charge that they held lowered the least energy at some Fermi level by over 0.1 eV in 11, in r²SCAN's first supercell. The median of those falls was 0.4 eV (17% of the gap), and the largest 1.9 eV. Counting unstable charges too, 27 of 424 states fell by over 0.1 eV. This record's values include no such further random structures.", "To scale any error here, 0.1 eV is 15% of this crystal's gap in HSE06. The tests and other runs of ours that the methods' notes cite mostly used earlier builds of the programs."], "on r²SCAN": ["Aligned by the mean electrostatic potential, HSE06's valence-band top lies 0.49 eV below r²SCAN's, and its conduction-band bottom 0.11 eV above r²SCAN's, whose gap is 0.08 eV with the supercell's settings. Unless it is said below, a deep level stays put while those edges move, so its depth changes by that edge's shift.", "With r²SCAN, VASP also relaxed the states that are stable or nearly so in a larger supercell, of 140 atoms whose images lie 13.6 Å apart, and corrected them likewise. That changed their energies by −0.27 eV at +2. In that cell they and the perfect crystal were last relaxed with four k-points in place of one, which by itself changed their energies by up to 0.01 eV. The results include those changes, while the structures are the first cell's. Any other charge takes the change of the nearest one that was repeated. Counting from the valence-band top, the first cell alone gave (+2/+1) shallow, about 0.021 eV from the conduction-band bottom by a hydrogen-like model; (+1/0) shallow, under 0.01 eV from the conduction-band bottom by a hydrogen-like model. A still larger cell might move the formation energy by up to as much again, either way.", "The level (+2/+1) is shallow: no deeper state of its electron was found by a search that began in PBEsol, and a hydrogen-like model with a calculated band mass of 0.062 free-electron masses binds it by roughly 0.021 eV. The level (+1/0) is shallow: no deeper state of its electron was found by a search that began in PBEsol, and a hydrogen-like model with a calculated band mass of 0.062 free-electron masses binds it by under 0.01 eV.", "At a charge of +2, it has 4 In at 2.66 to 2.74 Å, where N had 4 In at 2.16 Å.", "By these energies the crystal can't form from N₂ at 1000 K and 1 bar (−1.03 eV for N), so the growth that needs the least of that gas is taken, whether or not it is the best.", "With the Fermi level less than 0.38 eV above the valence-band top its energy is below zero, so it would form until it had pushed the Fermi level back.", "The supercell's shape and volume were held, and the strain around this Br reaches its images, so the formation energies may be too high or too low.", "The chemical potentials rest on energies at 0 K in r²SCAN, by our DFT code, of the elements, the host and any competing phases, each relaxed within its symmetry and searched for lower magnetic states in small cells. Those phases were picked from lists of known and predicted crystals by earlier calculations and learned potentials' estimates, so one may have been missed. Unmeasured cells that seem to be only the host with a little of the guest weren't counted."], "on HSE06": ["Our DFT code then relaxed the perfect cell and two of the defect's structures in HSE06, on the same lattice. The perfect cell's atoms hardly moved. The valence-band top and the gap of 0.68 eV are HSE06's by our DFT code for the crystal's own cell, whose atoms were relaxed likewise, but on a k-mesh and with its symmetry kept. That hardly changed the gap.", "At each structure's end our DFT code searched for a lower electronic state, with the net spin free. The atoms were held in that search, so it can miss a state that is lower only once they have moved. For the states that count it found none more than 0.03 eV lower.", "With r²SCAN, VASP also relaxed the states that are stable or nearly so in a larger supercell, of 140 atoms whose images lie 13.6 Å apart, and corrected them likewise. That changed their energies by −0.27 eV at +2. In that cell they and the perfect crystal were last relaxed with four k-points in place of one, which by itself changed their energies by up to 0.01 eV. HSE06 wasn't run in that cell, and its energies at those charges are given the same changes. Any other charge takes the change of the nearest one that was repeated.", "As the Fermi level rises through the gap, the defect's charge goes from +2 to +1, then 0. (+2/+1) is shallow: no deeper state of its electron was found, and a hydrogen-like model with a calculated band mass of 0.062 free-electron masses binds it by roughly 0.021 eV. (+1/0) is shallow: no deeper state of its electron was found, and a hydrogen-like model with a calculated band mass of 0.062 free-electron masses binds it by under 0.01 eV. No negative state was found to be stable in the gap.", "Counting from the valence-band top, the study from r²SCAN's energies, in the same gap, has (+2/+1) shallow, about 0.021 eV from the conduction-band bottom by a hydrogen-like model; (+1/0) shallow, under 0.01 eV from the conduction-band bottom by a hydrogen-like model.", "At a charge of +2, it has 4 In at 2.63 to 2.72 Å, where N had 4 In at 2.16 Å.", "In HSE06 some of the charge is in a band at a charge of +1, so that state is left out.", "The defect's own relaxation in HSE06 gained 0.01 eV at +2.", "These further numbers aren't settled. A state at a charge of +1 isn't counted, since some of the charge is in a band. If it is counted, then by HSE06's own states, at +2 and +1, (+2/+1) lies 0.78 eV inside the conduction band. The energy of so spread an electron depends on the cell. At its one k-point, the perfect crystal's lowest empty level lies 1.30 eV above the conduction-band bottom, and the electron gains up to 0.12 eV by exchange with itself.", "A shallow level's depth isn't the hybrid's own, since the model takes the mass and permittivity that the study in r²SCAN used."], "on DD-RSH-CAM": ["Our DFT code then relaxed the perfect cell and two of the defect's structures in DD-RSH-CAM, on the same lattice. The perfect cell's atoms hardly moved. The valence-band top and the gap of 0.68 eV are DD-RSH-CAM's by our DFT code for the crystal's own cell, whose atoms were relaxed likewise, but on a k-mesh and with its symmetry kept. That hardly changed the gap. DD-RSH-CAM's share of exact exchange falls from 100% at short range to 14% at long range, which is the inverse of the crystal's electronic permittivity, and is half way between at 0.4 Å.", "At each structure's end our DFT code searched for a lower electronic state, with the net spin free. The atoms were held in that search, so it can miss a state that is lower only once they have moved. For the states that count it found none more than 0.03 eV lower.", "With r²SCAN, VASP also relaxed the states that are stable or nearly so in a larger supercell, of 140 atoms whose images lie 13.6 Å apart, and corrected them likewise. That changed their energies by −0.27 eV at +2. In that cell they and the perfect crystal were last relaxed with four k-points in place of one, which by itself changed their energies by up to 0.01 eV. DD-RSH-CAM wasn't run in that cell, and its energies at those charges are given the same changes. Any other charge takes the change of the nearest one that was repeated.", "As the Fermi level rises through the gap, the defect's charge goes from +2 to +1, then 0. (+2/+1) is shallow: no deeper state of its electron was found, and a hydrogen-like model with a calculated band mass of 0.062 free-electron masses binds it by roughly 0.021 eV. (+1/0) is shallow: no deeper state of its electron was found, and a hydrogen-like model with a calculated band mass of 0.062 free-electron masses binds it by under 0.01 eV. No negative state was found to be stable in the gap.", "Counting from the valence-band top, the study from r²SCAN's energies, in HSE06's gap of 0.7 eV, has (+2/+1) shallow, about 0.021 eV from the conduction-band bottom by a hydrogen-like model; (+1/0) shallow, under 0.01 eV from the conduction-band bottom by a hydrogen-like model.", "At a charge of +2, it has 4 In at 2.64 to 2.72 Å, where N had 4 In at 2.16 Å.", "In DD-RSH-CAM some of the charge is in a band at a charge of +1, so that state is left out.", "The defect's own relaxation in DD-RSH-CAM gained 0.01 eV at +2.", "These further numbers aren't settled. A state at a charge of +1 isn't counted, since some of the charge is in a band. If it is counted, then by DD-RSH-CAM's own states, at +2 and +1, (+2/+1) lies 0.81 eV inside the conduction band. The energy of so spread an electron depends on the cell. At its one k-point, the perfect crystal's lowest empty level lies 1.47 eV above the conduction-band bottom, and the electron gains up to 0.24 eV by exchange with itself.", "A shallow level's depth isn't the hybrid's own, since the model takes the mass and permittivity that the study in r²SCAN used."]}, "run_times": ["HSE06 single point, with a search for lower states, in our DFT code (72 atoms): 283 s on 8 vCPUs (AMD EPYC).", "HSE06 relaxation, with a search for lower states, in our DFT code, 3 runs (72 atoms): 118 to 1,308 s each on 8 vCPUs (AMD EPYC, Intel Xeon).", "HSE06 band edges of the host in our DFT code (4 atoms): 7 s on 16 vCPUs (AMD EPYC).", "HSE06 relaxation of the host's own cell in our DFT code (4 atoms): 11 s on 8 vCPUs (AMD EPYC).", "DD-RSH-CAM single point, with a search for lower states, in our DFT code (72 atoms): 389 s on 8 vCPUs (AMD EPYC).", "DD-RSH-CAM relaxation, with a search for lower states, in our DFT code, 3 runs (72 atoms): 257 to 1,824 s each on 8 vCPUs (AMD EPYC, Intel Xeon).", "DD-RSH-CAM band edges of the host in our DFT code, 2 runs (4 atoms): 10 to 19 s each on 16 vCPUs (AMD EPYC, Intel Xeon).", "DD-RSH-CAM relaxation of the host's own cell in our DFT code (4 atoms): 12 s on 8 vCPUs (AMD EPYC).", "HSE06 single point of a reference in our DFT code, 2 runs (2 to 4 atoms): 8 to 24 s each on 8 vCPUs (AMD EPYC).", "r²SCAN single point, with a search for lower states, in our DFT code, 2 runs (72 atoms): 39 to 43 s each on 8 vCPUs (AMD EPYC).", "r²SCAN single point of a reference in our DFT code, 2 runs (2 to 4 atoms): 3 to 4 s each on 8 vCPUs (AMD EPYC)."]}